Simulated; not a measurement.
{"formula": "Mn2CrAl", "space_group": "P4/mmm", "property": "orbital make-up of the electronic states", "method": {"name": "r²SCAN, with Löwdin's projections of the states", "program": "our DFT code", "known_error": "In our tests on 61 crystals, our DFT code and VASP agreed within 0.05 eV on a centre and 1 point on a share nine times in ten, but another choice of orbitals often changes a share by 10 to 60% of itself, and typically moves a centre by 0.1 eV, or by 0.3 for an early metal's d and 0.7 for a metal's p."}, "notes": ["Our DFT code projects the states on free atoms' orbitals, made orthogonal by Löwdin's method, and our own script averages over energy, so counts and shares are approximate.", "A shell's centre is the mean energy of the middle 80% of its filled states, over all its element's atoms, and its marks are the means around their 10% and 90% points. Its count includes its share of the bonds, so a formally empty shell has one too.", "Energies are from the Fermi level, and states are counted down to −12 eV, or −17 for Cr 3d and Al 3p. A shell may have gaps between its marks, so its centre is a mean and needn't be a level. Weight in a distant band can pull a mark far out, and the centre too.", "Densities of states are of both spins, and are converged to about 5%, except beside narrow peaks and in dips. Those at the Fermi level are averaged over about 0.1 eV, so beside a steep edge they take in its tail.", "The rest of the states lies in shells that aren't named, such as most elements' outer s, or in no orbital, as between the atoms. Most metals' empty p shells aren't projected on, so their neighbours' counts and shares take in part of that weight.", "The remaining notes are on the crystal's structure and ground state.", "r²SCAN puts the magnetic metals Cr, Fe and Co too low in energy beside many of their compounds, so one that has been made can seem unstable, most of all where that element is among its competing phases.", "r²SCAN can give a metal moments that are too large, or that the real one lacks, and can choose the wrong order.", "r²SCAN's large moments on Mn made several metals' volumes over 5% too large in our tests."], "values": {"filled_shells": {"Mn 3d": {"electrons_per_atom": 5.6, "centre_eV": -3.38, "lower_mark_eV": -4.7, "upper_mark_eV": -1.5}, "Cr 3d": {"electrons_per_atom": 5.0, "centre_eV": -2.7, "lower_mark_eV": -4.2, "upper_mark_eV": -0.9}, "Al 3p": {"electrons_per_atom": 2.7, "centre_eV": -3.73, "lower_mark_eV": -7.1, "upper_mark_eV": -1.0}}, "states_at_the_fermi_level_per_eV_per_atom": 0.72, "mean_states_per_eV_per_atom_in_ranges_from_the_fermi_level": {"−1.5 to 0 eV": 0.45, "−0.3 to 0 eV": 0.58, "0 to 0.3 eV": 0.78, "0 to 1.5 eV": 1.12}, "shares_at_the_fermi_level_percent": {"Mn 3d": 42, "Cr 3d": 33, "Al 3p": 7, "the rest": 18}, "states_at_the_fermi_level_per_eV_per_atom_of_its_element": {"Mn 3d": 0.6, "Cr 3d": 0.95, "Al 3p": 0.21}}, "structure": {"cell": {"a": 3.101, "c": 5.954}, "sites": [["Mn", "2g", 0, 0, 0.243], ["Cr", "1c", 0.5, 0.5, 0], ["Al", "1d", 0.5, 0.5, 0.5]], "relaxed_in": "r²SCAN", "starting_structure": "a calculated one from the Open Quantum Materials Database"}, "ground_state": {"method": "r²SCAN", "program": "our DFT code", "energy_above_hull_meV_per_atom": 46, "magnetic_order": "ferrimagnetic"}, "notes_on_the_results": {"notes": ["Within 1.5 eV of the Fermi level the density of states, per eV and atom and averaged over about 0.1 eV, is highest (1.82) at +1.05 eV. Within 1.5 eV of the Fermi level it is lowest (0.37) at −0.55 eV.", "The remaining notes are on the crystal's structure and ground state.", "The crystal lies 46 meV per atom above another structure of this formula, one from the Materials Project in space group Fm-3m."]}, "run_times": {"this_property": ["Our DFT code, r²SCAN single point with density of states (4 atoms, 726 k-points, 4,851-point k-mesh for the density of states, spin-polarised): 43 s on 4 vCPUs (AMD EPYC)."]}}